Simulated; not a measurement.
{"formula": "AgAuBi", "space_group": "P4/nmm", "property": "Bader charges", "method": {"name": "r²SCAN, with Bader's analysis of the density", "program": "our DFT code", "known_error": "In our tests on over 100 crystals, our DFT code's and VASP's mean charges of an element differed by 0.01 e in the median, and by about 0.3 e at most, in perchlorates, where our DFT code's match a calculation with all the electrons."}, "notes": ["A Bader charge is not an oxidation state: in a salt it's usually smaller, and in an alloy it also counts how the atoms share the space.", "Our own script averages the atoms' charges, and gives any maximum of the density on a bond between two like atoms of a non-metal or metalloid to those atoms.", "Electrons between the atoms, as in an electride, count as an atom's unless the density has a maximum there.", "The values leave out spin–orbit coupling."], "values": {"mean_charges_e": {"Ag": 0.09, "Au": -0.58, "Bi": 0.49}, "mean_basin_volumes_Å3": {"Ag": 17.6, "Au": 23.3, "Bi": 25.5}}, "structure": {"origin_choice": 2, "cell": {"a": 4.28, "c": 7.249}, "sites": [["Ag", "2a", 0.75, 0.25, 0], ["Au", "2c", 0.25, 0.25, 0.2672], ["Bi", "2c", 0.25, 0.25, 0.6733]], "relaxed_in": "r²SCAN", "starting_structure": "a calculated one from the Alexandria database"}, "ground_state": {"method": "r²SCAN", "program": "our DFT code", "energy_above_hull_meV_per_atom": 65, "magnetic_order": "none"}, "run_times": {"this_property": ["Our DFT code, r²SCAN single point with Bader charges (6 atoms, 640 k-points): 13 s on 4 vCPUs (AMD EPYC)."]}}